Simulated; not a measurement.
{"formula": "NiPdSn", "space_group": "P2_1/m", "property": "Bader charges", "method": {"name": "r²SCAN, with Bader's analysis of the density", "program": "our DFT code", "known_error": "In our tests on over 100 crystals, our DFT code's and VASP's mean charges of an element differed by 0.01 e in the median, and by about 0.3 e at most, in perchlorates, where our DFT code's match a calculation with all the electrons."}, "notes": ["A Bader charge is not an oxidation state: in a salt it's usually smaller, and in an alloy it also counts how the atoms share the space.", "Our own script averages the atoms' charges, and gives any maximum of the density on a bond between two like atoms of a non-metal or metalloid to those atoms.", "Electrons between the atoms, as in an electride, count as an atom's unless the density has a maximum there.", "The values leave out spin–orbit coupling."], "values": {"mean_charges_e": {"Ni": -0.15, "Pd": -0.44, "Sn": 0.59}, "mean_basin_volumes_Å3": {"Ni": 12.3, "Pd": 17.8, "Sn": 16.7}}, "structure": {"cell": {"a": 3.928, "b": 3.776, "c": 6.395, "beta": 98.93}, "sites": [["Ni", "2e", 0.2495, 0.25, 0.4951], ["Pd", "2e", 0.833, 0.25, 0.8342], ["Sn", "2e", 0.6821, 0.25, 0.2327]], "relaxed_in": "r²SCAN", "starting_structure": "a calculated one from the Alexandria database"}, "ground_state": {"method": "r²SCAN", "program": "our DFT code", "energy_above_hull_meV_per_atom": 51, "magnetic_order": "none"}, "run_times": {"this_property": ["Our DFT code, r²SCAN single point with Bader charges (6 atoms, 968 k-points): 43 s on 4 vCPUs (AMD EPYC)."]}}